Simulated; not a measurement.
{"formula": "La8Ag2Sn", "space_group": "C2/m", "property": "relaxed structure and formation energy", "method": {"name": "r²SCAN", "program": "dft", "known_error": "On alloys and other crystals with few anions or none in our tests, it missed measured formation enthalpies by 0.05 eV per atom and volumes by 1.5% on average. Its competing phases and elements may have used any of our builds. Put on one zero, their energies agreed within 0.13 meV per atom in nine of ten, but about one magnetic run in fifty ended in another state."}, "notes": ["The values with spin–orbit coupling rest on a further run, with no atom moved. All the others leave it out.", "The hull is built from a list of measured and predicted phases of these elements, in the same method. Most of those were relaxed by a learned potential and then loosely by DFT, which in a few left the potential's cell as it was.", "In our tests the cohesive energies of 22 transition metals missed by 0.4 eV per atom on average, and a compound carries its elements' errors in proportion.", "The states at the Fermi level are averaged over about 0.1 eV.", "A label such as La1 counts that element's sites, in the structure's order.", "The formation energy is relative to double hcp La, fcc Ag and grey Sn.", "Our list of phases has no other structure of this formula, so none was compared.", "r²SCAN puts grey tin, the reference for Sn, about 0.1 eV per atom too far below white tin, the metal (against the real difference in Mehl et al., arXiv:2010.07168). So a metal's formation energy can be about 0.1 eV too high for each Sn atom, as our fit to measured intermetallics also finds, with a wide scatter. That changes its energy above the hull only where elemental Sn is a competing phase."], "values": {"formation_energy_eV_per_atom": -0.271, "energy_above_hull_meV_per_atom": 30, "cohesive_energy_eV_per_atom": 3.95, "band_gap_eV": 0.0, "states_at_fermi_level_per_eV_per_atom": 1.02, "unenhanced_sommerfeld_coefficient_mJ_per_K2_per_mol_of_atoms": 2.41, "density_g_per_cm3": 6.79, "volume_Å3_per_atom": 32.16, "magnetic_order": "none", "formation_energy_with_spin_orbit_eV_per_atom": -0.271, "band_gap_with_spin_orbit_eV": 0.0, "states_at_fermi_level_with_spin_orbit_per_eV_per_atom": 1.02, "dimensions_of_bonding": 3, "is_polar": false, "nearest_neighbours_Å": {"La–Ag": 3.01, "La–Sn": 3.4}, "neighbours": {"La1": "2 Ag at 3.19 Å, 9 La at 3.44 to 3.98 Å and 1 Sn at 3.45 Å", "La2": "3 Ag (1 at 3.01 and 2 at 3.72 Å), 1 Sn at 3.40 Å and 8 La at 3.49 to 3.94 Å [distorted cuboctahedron]", "La3": "3 Ag (1 at 3.11 and 2 at 3.40 Å), 8 La at 3.64 to 3.94 Å and 2 Sn at 4.00 Å", "La4": "1 Ag at 3.20 Å, 9 La at 3.44 to 4.02 Å and 2 Sn at 3.51 Å", "Ag": "9 La at 3.01 to 3.72 Å", "Sn": "12 La (8 at 3.40 to 3.51 and 4 at 4.00 Å) [cuboctahedron]"}, "lowest_mixture_of_other_formulas": [{"formula": "La2Ag", "space_group": "Pnma", "share_of_atoms": 0.545, "formation_energy_eV_per_atom": -0.181, "structure_is_by_analogy": true}, {"formula": "La3Sn", "space_group": "Pm-3m", "share_of_atoms": 0.364, "formation_energy_eV_per_atom": -0.556, "structure_is_from": "the Materials Project"}, {"formula": "La", "share_of_atoms": 0.091}], "energy_above_that_mixture_meV_per_atom": 30}, "structure": {"cell": {"a": 18.245, "b": 5.13, "c": 8.364, "beta": 115.33}, "sites": [["La", "4i", 0.0884, 0, 0.4562], ["La", "4i", 0.1799, 0, 0.9694], ["La", "4i", 0.3223, 0, 0.7247], ["La", "4i", 0.4589, 0, 0.2355], ["Ag", "4i", 0.3101, 0, 0.3428], ["Sn", "2a", 0, 0, 0]], "relaxed_in": "r²SCAN", "before_relaxation": {"source": "a calculated one from the Alexandria database", "space_group": "C2/m", "cell": {"a": 18.133, "b": 5.148, "c": 8.331, "beta": 114.86}, "sites": [["La", "4i", 0.09, 0, 0.4571], ["La", "4i", 0.1791, 0, 0.963], ["La", "4i", 0.3251, 0, 0.7325], ["La", "4i", 0.4599, 0, 0.2372], ["Ag", "4i", 0.3082, 0, 0.3426], ["Sn", "2a", 0, 0, 0]]}}, "notes_on_the_results": {"notes": ["DFT reaches this structure both by itself and after a learned potential has taken the relaxation's first steps. No distortion of lower symmetry was looked for, except any that an order of spins or orbitals brings, so the crystal may be unstable against one.", "No lower state came from starting with parallel or opposed spins."]}, "run_times": {"relaxation_and_ground_state": ["The learned potential PET-MAD, first guess at the structure, which DFT may not use (11 atoms): 20 s on 4 vCPUs (AMD EPYC).", "r²SCAN single point, 3 runs (11 atoms): from 16 s (120 k-points, light settings) to 32 s (24 k-points, spin-polarised) on 4 vCPUs (AMD EPYC), summing to 77 s.", "r²SCAN single point, 19 runs (11 atoms): from 14 s (240 k-points) to 59 s (120 k-points, spin-polarised, light settings) on 16 vCPUs (AMD EPYC), summing to 7.9 min.", "r²SCAN relaxation, 3 runs (11 atoms): from 12 s (48 k-points, 5 steps) to 30 s (135 k-points, 9 steps) on 16 vCPUs (AMD EPYC), summing to 56 s.", "r²SCAN single point with band energies (11 atoms, 135 k-points, bands at 204 k-points): 26 s on 16 vCPUs (AMD EPYC).", "r²SCAN single point with density of states (11 atoms, 72 k-points, 576-point k-mesh for the density of states): 19 s on 16 vCPUs (AMD EPYC).", "r²SCAN+SOC single point with density of states (11 atoms, 72 k-points, 576-point k-mesh for the density of states): 1.8 min on 16 vCPUs (AMD EPYC).", "Together these used 3.1 vCPU-hours."]}}